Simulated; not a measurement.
{"formula": "Mo2Fe5SiB2", "space_group": "P4/mbm", "property": "magnetic ground state among collinear orders", "method": {"name": "r²SCAN", "program": "dft", "known_error": "On metals of V to Ni other than oxides and halides in our tests, it told rightly whether a magnet has a net moment or is an antiferromagnet in 82 of 96, made strong magnets' net moments 14% too large on average, and gave moments to 13 of 22 that have no magnetic order. Its competing phases and elements may have used any of our builds. Put on one zero, their energies agreed within 0.13 meV per atom in nine of ten, but about one magnetic run in fifty ended in another state."}, "notes": ["The moments are spins alone, and a site's is that within a sphere whose radius is about 0.4 of its atom's shortest bond.", "A label such as Fe1 counts that element's sites, in the structure's order.", "r²SCAN puts the magnetic metals Cr, Fe and Co too low in energy beside many of their compounds, so one that has been made can seem unstable, most of all where that element is among its competing phases.", "Plain r²SCAN's moments in the antiferromagnetic metals that we tested were about right where the measured ones are large, but 1 to 2 μB too high where those are about 2 μB or less. Plain r²SCAN also gives moments, small or large, to many metals that have no magnetic order."], "caution": "Some of these results are doubtful; see the notes after them.", "values": {"magnetic_order": "antiferromagnetic", "kind_of_order_is_decided_in_this_method": true, "net_moment_μB_per_formula_unit": 0.0, "site_moments_μB": {"Fe1": [0.99, -0.99], "Fe2": [1.16, -1.16]}, "list_of_orders": [{"order": "the ground state's order (spins opposed in all of the Fe1–Fe2 pairs at 2.54 Å, all of the Fe2–Fe2 pairs at 2.71 Å, none at 2.75 Å and all of the Fe1–Fe1 pairs at 2.77 Å)", "energy_meV_per_magnetic_atom": -39}, {"order": "spins opposed in half of the Fe1–Fe2 pairs at 2.54 Å, all of the Fe2–Fe2 pairs at 2.71 Å, all at 2.75 Å and all of the Fe1–Fe1 pairs at 2.77 Å", "energy_meV_per_magnetic_atom": -32}, {"order": "spins opposed in all of the Fe1–Fe2 pairs at 2.54 Å, all of the Fe2–Fe2 pairs at 2.71 Å, none at 2.75 Å and none of the Fe1–Fe1 pairs at 2.77 Å (0.8 μB on Fe)", "energy_meV_per_magnetic_atom": -4.2}, {"order": "parallel spins (no moment on Fe)", "energy_meV_per_magnetic_atom": 0}]}, "structure": {"cell": {"a": 8.645, "c": 2.77}, "sites": [["Mo", "4g", 0.1785, 0.6785, 0], ["Fe", "2c", 0, 0.5, 0.5], ["Fe", "8j", 0.0622, 0.2131, 0.5], ["Si", "2a", 0, 0, 0], ["B", "4g", 0.3769, 0.8769, 0]], "relaxed_in": "r²SCAN", "starting_structure": "a calculated one from the Alexandria database"}, "ground_state": {"method": "r²SCAN", "program": "dft", "energy_above_hull_meV_per_atom": 158}, "notes_on_the_results": {"notes": ["By their coarse meshes of k-points, the list's energies can be several meV off.", "Spins are opposed in all of the Fe1–Fe2 pairs at 2.54 Å and in all of the Fe2–Fe2 pairs at 2.71 Å.", "This is the lowest state found from 94 collinear starts. The list's distances and energies, per Fe, are from rougher runs with fewer k-points, on one structure close to the final one. With the two compared states relaxed and with the full k-points, this state lies 23 meV per Fe below the state without moments. The list leaves out further states, from −4.0 up."]}}